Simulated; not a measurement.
{"material": "amorphous Hf₃₉Zr₃₂Al₂₉ oxide", "family": "amorphous high-κ oxides", "design": {"base": "Hf", "second": "Al", "second_percent": 29, "third": "Zr", "third_percent": 32, "fourth": null, "fourth_percent": 0, "nitrogen": 0}, "nominal_atomic_percent": {"Al": 10.16, "Hf": 13.66, "O": 64.97, "Zr": 11.21}, "method": "One cell of this glass, which learned potentials quenched from the melt and DFT then relaxed. One cell's values scatter about the glass's. Springs kept the hot anions from pairing. So fast a quench leaves more disorder than a real glass has, and the composition may really crystallise or unmix. VASP then calculated the cells in r²SCAN+rVV10 at one k-point, without spin. A cell counts as relaxed if no force is over 0.15 eV/Å. A learned potential proposes how the ions follow a strain or a field, and directions in which it slides are pinned. That can leave one cell's modulus a fifth too high. The moduli are Voigt's averages, an upper bound. Neighbours are counted within 1.32 times the cation's usual distance to its three nearest anions, and their means are over the cations. The mean bond length averages each kind of bond's median. The formation energy is from the elements' crystals and molecules, whose runs had their own cutoff and k-meshes, with no correction. The electrons' responses are plain r²SCAN's. The spectrum is of independent electrons on a finer mesh, with the empty bands raised by HSE06's shift. Tauc's line is fitted where α is 30,000 to 200,000 per cm, and no gap is given where it ends well below the cells' lowest transitions. The index is at 633 nm, from ε∞ in a finite field, with that spectrum's dispersion.", "check_against_measurements": {"summary": "Against measurements on dense films and bulk glasses of oxides and oxynitrides, this method's mean error, and its root-mean-square error in a change, were: density 1% low and 5% (45 cases); Young's modulus 18% low and 21% (29 cases); index 1% high and 3% (34 cases); dielectric constant κ 3% low and 37% (76 cases); Tauc gap 13% low and 23% (31 cases, and 1 with no value). Over amorphous materials of all sorts, they were 1% high and 2% for 50 bond lengths, and 1% high and 13% for 53 coordination numbers. No formation energy or thermal conductivity was compared.", "properties": {"density": {"bar": "met", "least_change_taken_as_resolved": "12%"}, "Young's modulus": {"bar": "missed, with an error in a change of 21% (23% among films), against a bar of 11% and 64% for predicting no change", "least_change_taken_as_resolved": "26%"}, "refractive index": {"bar": "missed, with an error in a change of 4.1% among films, against a bar of 3.5% and 19% for predicting no change", "least_change_taken_as_resolved": "7%"}, "dielectric constant κ": {"bar": "missed, with an error in a change of 37% (45% among films), against a bar of 15% and 90% for predicting no change", "least_change_taken_as_resolved": "57%"}, "Tauc gap": {"bar": "missed, with an error in a change of 23%, against a bar of 9% and 39% for predicting no change", "least_change_taken_as_resolved": "26%"}, "mean bond length": {"bar": "missed, with an error in a change of 2.7% among films, against a bar of 2% and 22% for predicting no change", "least_change_taken_as_resolved": "4%"}, "mean coordination number": {"bar": "missed, with an error in a change of 13% (15% among films), against a bar of 10% and 69% for predicting no change", "least_change_taken_as_resolved": "17%"}}}, "known_limit": "In the comparison with measurements, five of nine films with much La or Zr had a calculated κ of 1.6 to 1.8 times the measured one, though two of LaLuO₃ had a third too little. So a rise in κ that comes from adding either may not be real.", "atoms_in_the_cell": {"Al": 10, "Hf": 13, "O": 63, "Zr": 11}, "density_g_per_cm3": 6.226, "youngs_modulus_gpa": 118.079, "mean_coordination": 5.735, "mean_bond_length_angstrom": 2.031, "formation_energy_ev_per_atom": -3.54, "static_dielectric_constant": 14.342, "refractive_index": 1.978, "tauc_gap_ev": 5.47, "bulk_modulus_gpa": 78.008, "shear_modulus_gpa": 47.318, "electronic_dielectric_constant": 3.803, "hse06_gap_between_levels_at_gamma_ev": 5.418, "failures": [], "structure_from_the_learned_potential": {"cubic_cell_side_angstrom": 10.742, "positions_angstrom": {"Al": [[4.149, 4.14, 0.461], [10.74, 4.729, 2.476], [7.88, 5.698, 8.542], [9.64, 10.184, 8.982], [4.137, 9.078, 4.93], [9.494, 5.345, 0.073], [3.723, 0.409, 2.602], [9.74, 7.551, 2.403], [5.565, 10.728, 8.729], [5.931, 6.504, 5.04]], "Hf": [[2.447, 9.295, 8.016], [0.869, 3.95, 5.186], [8.318, 1.586, 2.74], [3.24, 6.175, 2.992], [5.477, 3.617, 3.048], [8.887, 6.167, 5.251], [4.999, 6.287, 8.471], [10.56, 4.494, 8.251], [4.361, 8.845, 0.11], [5.722, 1.385, 0.574], [1.093, 2.373, 0.941], [0.702, 1.347, 7.652], [5.935, 3.853, 6.506]], "O": [[9.073, 5.427, 7.192], [1.927, 0.678, 2.002], [9.617, 1.868, 4.433], [0.545, 10.002, 8.308], [5.056, 1.593, 9.347], [8.701, 10.135, 5.812], [3.187, 7.646, 4.499], [3.889, 4.849, 9.615], [0.188, 9.931, 3.466], [8.281, 9.114, 8.654], [9.442, 9.838, 10.685], [3.225, 7.301, 7.997], [0.332, 8.178, 1.373], [4.93, 2.87, 4.884], [5.704, 8.337, 5.326], [2.7, 0.928, 7.948], [6.31, 10.526, 7.203], [3.406, 7.299, 1.249], [5.709, 3.457, 0.781], [4.668, 5.888, 6.35], [6.351, 4.713, 8.332], [9.451, 0.989, 8.148], [8.287, 6.647, 10.116], [4.916, 1.73, 2.464], [7.053, 5.14, 5.44], [0.332, 5.864, 9.867], [8.938, 4.367, 9.433], [2.368, 5.165, 4.612], [3.756, 4.468, 2.094], [5.597, 7.489, 9.911], [7.174, 2.392, 6.556], [0.432, 0.285, 5.873], [5.166, 5.751, 3.622], [6.334, 10.179, 10.225], [4.203, 9.654, 8.931], [2.216, 8.69, 10.138], [9.513, 5.927, 1.771], [4.194, 10.654, 0.931], [10.479, 3.864, 0.897], [1.836, 2.322, 5.871], [10.244, 1.225, 2.015], [7.601, 1.306, 0.945], [1.259, 3.066, 8.773], [1.408, 5.796, 2.058], [1.411, 8.264, 6.413], [10.078, 4.835, 4.211], [6.83, 7.039, 7.637], [5.989, 8.516, 1.425], [0.996, 3.169, 3.142], [4.118, 3.14, 7.213], [10.308, 2.98, 6.77], [7.392, 3.27, 3.12], [8.403, 8.564, 1.934], [0.694, 0.925, 10.422], [4.643, 9.8, 3.435], [2.917, 0.868, 4.166], [3.537, 10.05, 6.247], [2.962, 2.803, 0.237], [9.222, 7.81, 6.373], [10.196, 7.449, 4.081], [1.062, 5.288, 6.776], [7.491, 7.252, 4.207], [7.398, 0.03, 3.512]], "Zr": [[6.693, 8.967, 3.224], [3.304, 2.675, 8.935], [1.537, 7.019, 0.318], [0.799, 1.066, 3.903], [8.771, 1.39, 6.215], [0.256, 10.253, 1.155], [10.504, 9.054, 5.389], [3.661, 1.439, 5.902], [7.603, 8.551, 10.703], [2.57, 6.566, 6.183], [7.397, 8.858, 6.869]]}}, "structure_relaxed_by_dft": {"cubic_cell_side_angstrom": 10.706, "positions_angstrom": {"Al": [[4.134, 4.155, 0.488], [10.689, 4.694, 2.47], [7.825, 5.66, 8.53], [9.569, 10.113, 8.949], [4.084, 9.058, 4.902], [9.418, 5.295, 0.094], [3.755, 0.462, 2.584], [9.71, 7.522, 2.407], [5.556, 10.671, 8.715], [5.887, 6.508, 5.067]], "Hf": [[2.426, 9.3, 7.996], [0.844, 3.896, 5.161], [8.383, 1.614, 2.618], [3.213, 6.15, 2.993], [5.52, 3.647, 3.053], [8.851, 6.137, 5.252], [4.949, 6.284, 8.474], [10.493, 4.469, 8.226], [4.355, 8.836, 0.162], [5.76, 1.434, 0.554], [1.065, 2.355, 0.913], [0.667, 1.336, 7.682], [5.925, 3.827, 6.514]], "O": [[9.003, 5.388, 7.174], [1.985, 0.684, 1.945], [9.627, 1.868, 4.361], [0.506, 9.927, 8.27], [5.036, 1.574, 9.31], [8.626, 10.067, 5.678], [3.14, 7.625, 4.484], [3.842, 4.868, 9.612], [0.287, 9.827, 3.444], [8.214, 9.051, 8.634], [9.475, 9.759, 10.658], [3.123, 7.268, 8.089], [0.323, 8.083, 1.355], [4.944, 2.875, 4.879], [5.632, 8.328, 5.347], [2.672, 0.903, 7.948], [6.281, 10.475, 7.175], [3.406, 7.249, 1.222], [5.712, 3.501, 0.769], [4.608, 5.896, 6.367], [6.291, 4.692, 8.344], [9.374, 0.94, 8.096], [8.238, 6.601, 10.092], [4.954, 1.771, 2.449], [6.993, 5.115, 5.408], [0.304, 5.815, 9.842], [8.872, 4.323, 9.407], [2.329, 5.154, 4.601], [3.758, 4.437, 2.135], [5.588, 7.487, 9.889], [7.182, 2.381, 6.525], [0.383, 0.297, 5.86], [5.148, 5.791, 3.62], [6.34, 10.161, 10.212], [4.187, 9.596, 8.933], [2.097, 8.852, 10.29], [9.458, 5.896, 1.786], [4.243, 10.659, 0.93], [10.375, 3.812, 0.908], [1.835, 2.31, 5.875], [10.303, 1.13, 1.935], [7.663, 1.409, 0.819], [1.247, 3.077, 8.744], [1.401, 5.748, 1.995], [1.428, 8.248, 6.409], [10.027, 4.804, 4.197], [6.787, 6.993, 7.586], [5.963, 8.491, 1.449], [0.996, 3.154, 3.108], [4.102, 3.128, 7.208], [10.252, 2.943, 6.753], [7.439, 3.29, 3.052], [8.358, 8.517, 1.962], [0.751, 0.944, 10.263], [4.629, 9.795, 3.427], [2.924, 0.899, 4.136], [3.495, 10.024, 6.23], [2.957, 2.816, 0.257], [9.232, 7.776, 6.393], [10.158, 7.397, 4.084], [1.009, 5.268, 6.746], [7.463, 7.295, 4.301], [7.375, 0.111, 3.387]], "Zr": [[6.687, 8.984, 3.237], [3.281, 2.651, 8.932], [1.554, 6.963, 0.282], [0.819, 1.014, 3.84], [8.759, 1.352, 6.14], [0.474, 10.118, 0.989], [10.485, 9.017, 5.375], [3.655, 1.452, 5.89], [7.573, 8.504, 10.683], [2.53, 6.533, 6.188], [7.366, 8.808, 6.807]]}}, "run_times": ["melt and quench on the learned potential PET-MAD-S 1.6 (with VASP's single points, to correct its pressure), 6 runs (97 to 100 atoms): 3,409 to 7,644 s each on 4 vCPUs (AMD EPYC, Intel Xeon).", "r²SCAN+rVV10 relaxation in VASP, 6 runs (97 to 100 atoms): 330 to 1,892 s each on 16 vCPUs (AMD EPYC, Intel Xeon).", "r²SCAN response to a field in VASP, 4 runs (97 to 100 atoms): 1,641 to 1,850 s each on 16 vCPUs (AMD EPYC).", "r²SCAN+rVV10 force constants in VASP, 4 runs (97 to 100 atoms): 503 to 866 s each on 16 vCPUs (AMD EPYC, Intel Xeon).", "r²SCAN+rVV10 elastic constants in VASP, 6 runs (97 to 100 atoms): 813 to 1,381 s each on 16 vCPUs (AMD EPYC, Intel Xeon).", "HSE06 levels in VASP, 4 runs (97 to 100 atoms): 158 to 383 s each on 16 vCPUs (AMD EPYC).", "r²SCAN optical spectrum in VASP, 4 runs (97 to 100 atoms): 635 to 931 s each on 16 vCPUs (AMD EPYC, Intel Xeon)."]}